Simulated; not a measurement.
{"formula": "YFeTeO6", "space_group": "P-31c", "property": "band gap", "method": {"name": "HSE06, without phonons or spin–orbit coupling, but for the values that name the coupling", "program": "dft", "known_error": "In our tests on 44 magnetic insulators of 3d metals, HSE06 missed the measured gap, mostly an edge of absorption, by 0.7 eV on average, and was usually too wide."}, "notes": ["Whether the gap is direct is judged in the zone of the magnetic cell, which is twice as large as the crystal's primitive cell and folds its bands.", "Excitations within a partly filled d shell can absorb light far below this gap.", "That is with the moments along c, and is only an estimate, since a magnet's band edges may be other states in the two methods.", "The remaining notes are on the crystal's structure and ground state.", "r²SCAN+U can choose the wrong magnetic order, or give one to a crystal that really has none."], "values": {"band_gap_eV": 3.87, "gap_type": "indirect", "least_direct_gap_eV": 3.92, "band_gap_with_spin_orbit_eV": 3.87, "sizes_of_the_largest_moments_within_atomic_spheres_μB": {"Fe": 4.06}}, "structure": {"cell": {"a": 5.164, "c": 9.707}, "sites": [["Y", "2b", 0, 0, 0], ["Fe", "2c", "1/3", "2/3", 0.25], ["Te", "2d", "2/3", "1/3", 0.25], ["O", "12i", 0.0146, 0.3679, 0.6393]], "relaxed_in": "r²SCAN+U (U = 2.5 eV on Fe)", "starting_structure": "a guess, made by putting other elements into another crystal's structure, and relaxing or resizing it with learned potentials"}, "ground_state": {"method": "r²SCAN+U", "program": "dft", "energy_above_hull_meV_per_atom": 0, "band_gap_eV": 2.81, "band_gap_with_spin_orbit_eV": 2.8, "magnetic_order": "antiferromagnetic"}, "notes_on_the_results": {"notes": ["Spin–orbit coupling doesn't change the gap in r²SCAN+U on this structure, and so is taken not to change HSE06's."]}, "run_times": {"this_property": ["HSE06 single point with band energies (36 atoms, 16 k-points, bands at 7 k-points, spin-polarised): 2.4 min on 16 vCPUs (AMD EPYC)."]}}